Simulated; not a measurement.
{"formula": "Cu3In2(PO4)4", "space_group": "P2_1/c", "property": "magnetic ordering temperature, exchange couplings and magnons", "method": {"name": "r²SCAN+U (U = 3 eV on Cu) fit to collinear orders' energies, with a classical Monte Carlo", "program": "The DFT code and UppASD 6.0.2", "known_error": "Our tests had too few crystals with such spins to give its error."}, "notes": ["These values belong to the calculated collinear order, which may well not be the real one, and another order would have others.", "The couplings are from the energies of collinear orders, with the relaxed crystal held. 12 runs were made, in cells of up to 100 atoms. The k-meshes have 12 to 16 points.", "The magnons are from linear spin-wave theory without anisotropy.", "Without a U, this fit gave KCuF₃ five times its measured temperature, so with spins on Cu its temperatures may be far too high.", "The Curie–Weiss temperature is much rougher than an ordering temperature, and can have the wrong sign where couplings compete.", "A coupling's neighbours are the number of such pairs that an atom of its first site has, on average.", "With the same couplings, quantum spins S would have mean-field and Curie–Weiss temperatures (S + 1)/S times as large as these classical ones.", "With a U the couplings and magnons may still be too strong. Classical spins order too low, which can hide that in the temperature.", "An element's sites are numbered as they come in the structure.", "The remaining notes are on the crystal's structure and ground state.", "In our tests on ten oxides and oxychlorides of divalent Cu, the gap in r²SCAN with a U missed measured ones by 0.4 eV on average, and was from 1.0 too narrow to 0.4 too wide.", "r²SCAN+U can choose the wrong magnetic order, or give one to a crystal that really has none."], "caution": "Some of these results are doubtful; see the notes after them.", "structure": {"cell": {"a": 8.927, "b": 8.843, "c": 7.885, "beta": 107.99}, "sites": [["Cu", "2a", 0, 0, 0], ["Cu", "4e", 0.4062, 0.1281, 0.3901], ["In", "4e", 0.2446, 0.5006, 0.2471], ["P", "4e", 0.087, 0.1884, 0.3567], ["P", "4e", 0.4006, 0.6622, 0.6596], ["O", "4e", 0.061, 0.6397, 0.1037], ["O", "4e", 0.0874, 0.1357, 0.8428], ["O", "4e", 0.112, 0.126, 0.1881], ["O", "4e", 0.2381, 0.1342, 0.5088], ["O", "4e", 0.2663, 0.61, 0.5014], ["O", "4e", 0.4041, 0.6627, 0.1905], ["O", "4e", 0.4058, 0.5843, 0.834], ["O", "4e", 0.4376, 0.1467, 0.8809]], "relaxed_in": "r²SCAN+U (U = 3 eV on Cu)", "starting_structure": "a measured one from the Crystallography Open Database"}, "values": {"neel_temperature_K": 13, "mean_field_temperature_K": 24, "curie_weiss_temperature_K": -13, "model_keeps_the_order": true, "magnon_bandwidth_meV": 14, "fastest_magnon_speed_km_per_s": 4.4, "slowest_magnon_speed_km_per_s": 1.6, "mean_spins_with_what_they_induce_μB": {"Cu1": 1.0, "Cu2": 1.0}, "chief_couplings": [{"pair": "Cu2–Cu2", "distance_Å": 3.02, "neighbours": 1, "spins": "parallel", "J_meV": -0.19}, {"pair": "Cu2–Cu2", "distance_Å": 5.43, "neighbours": 2, "spins": "opposed", "J_meV": -1.21}, {"pair": "Cu1–Cu2", "distance_Å": 4.12, "neighbours": 2, "spins": "parallel", "J_meV": 0.34}, {"pair": "Cu1–Cu2", "distance_Å": 5.16, "neighbours": 2, "spins": "opposed", "J_meV": -0.07}, {"pair": "Cu1–Cu1", "distance_Å": 5.92, "neighbours": 4, "spins": "opposed", "J_meV": -1.54}]}, "ground_state": {"method": "r²SCAN+U", "program": "dft", "energy_above_hull_meV_per_atom": 2, "magnetic_order": "antiferromagnetic"}, "notes_on_the_results": {"notes": ["They are fitted to E = −Σ J e·e over pairs of unit vectors, so a positive J favours parallel spins. There are 7 couplings, out to 6.1 Å, which take in those of longer bonds. Of the couplings, 2 are too small to tell from none, and taken as none. The fit misses the energies by 0.02 meV per spin, where those energies span 4.1 meV per spin.", "All of one atom's couplings add up to: Cu1 +6.95, Cu2 +2.64 meV. In such a sum each counts as positive where it favours this order. In the model, parallel spins lie 3.8 meV per spin above this order, with the structure held.", "In the model this order is stable against every small turn, so no spiral, canting or other order lies lower.", "Near its ordering temperature its more weakly coupled spins have lost most of their order, which loosens the ties among the rest. So that temperature is from a second Monte Carlo, on a larger sample that is shaped for the stiffness left there. It is only an estimate, and may be the temperature at which the order spreads across one of that sample's layers."]}, "run_times": {"this_property": ["r²SCAN+U single point, 12 runs (spin-polarised): from 18 s (50 atoms, 16 k-points) to 55 s (100 atoms, 12 k-points) on 16 vCPUs (AMD EPYC), summing to 6.7 min.", "UppASD, classical Heisenberg Monte Carlo temperature scan with the model's ground state and spin waves (6 spins and 18 couplings per cell, supercells of some thousands of spins): 21 s on 16 vCPUs (AMD EPYC).", "UppASD, classical Heisenberg Monte Carlo temperature scan on a larger sample (a supercell of some tens of thousands of spins): 1.9 min on 16 vCPUs (AMD EPYC).", "Together these used 2.4 vCPU-hours."]}}